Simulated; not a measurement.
{"formula": "Pu2O2S", "space_group": "P-3m1", "property": "Bader charges", "method": {"name": "r²SCAN, with Bader's analysis of the density", "program": "our DFT code", "known_error": "In our tests on over 100 crystals, our DFT code's and VASP's mean charges of an element differed by 0.01 e in the median, and by about 0.3 e at most, in perchlorates, where our DFT code's match a calculation with all the electrons."}, "notes": ["A Bader charge is not an oxidation state: in a salt it's usually smaller, and in an alloy it also counts how the atoms share the space.", "Our own script averages the atoms' charges, and gives any maximum of the density on a bond between two like atoms of a non-metal or metalloid to those atoms.", "The values leave out spin–orbit coupling.", "The remaining notes are on the crystal's structure and ground state.", "A partly filled 5f shell has several states in r²SCAN, and a calculation can end in one that is up to 0.1 eV per atom above the lowest, with another gap and another ranking of the magnetic orders.", "r²SCAN puts the filled 5f levels of plutonium too high and the empty ones too low, so the real gap may be much wider than r²SCAN's, as it was by 1.5 to 2 eV in our tests of three dioxides.", "The ground state's two gaps alone don't show whether spin–orbit coupling has inverted the bands.", "With spin–orbit coupling a gap in r²SCAN is usually too narrow, unless the bands are inverted, so it needn't be nearer the real one than the gap without.", "r²SCAN can choose the wrong magnetic order, or give one to a crystal that really has none."], "caution": "The crystal's structure or ground state is in some doubt; see the notes after the results.", "values": {"mean_charges_e": {"Pu": 2.01, "O": -1.34, "S": -1.33}, "mean_basin_volumes_Å3": {"Pu": 18.9, "O": 13.3, "S": 25.9}}, "structure": {"cell": {"a": 3.917, "c": 6.78}, "sites": [["Pu", "2d", "1/3", "2/3", 0.2791], ["O", "2d", "1/3", "2/3", 0.6251], ["S", "1a", 0, 0, 0]], "relaxed_in": "r²SCAN", "starting_structure": "a measured one from the Crystallography Open Database"}, "ground_state": {"method": "r²SCAN", "program": "our DFT code", "energy_above_hull_meV_per_atom": 0, "magnetic_order": "antiferromagnetic"}, "notes_on_the_results": {"notes": ["The remaining notes are on the crystal's structure and ground state.", "The ground state's moments on plutonium are the spins alone, without the orbital moments that spin–orbit coupling brings. The real moments on plutonium, and their order, may be quite different, or they may vanish.", "In its magnetic order, a distortion strains the crystal by up to 0.2% and shifts atoms by up to 0.05 Å, which is averaged out in the structure that is given."]}, "run_times": {"this_property": ["Our DFT code, r²SCAN single point with Bader charges (20 atoms, 384 k-points, spin-polarised): 8.8 min on 32 vCPUs (AMD EPYC)."]}}